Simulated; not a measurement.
{"formula": "EuMn7O12", "space_group": "Im-3", "property": "plasma frequency and Fermi velocity", "method": {"name": "r²SCAN+U (U = 1.7 eV on Mn)", "program": "The DFT code and BoltzTraP2 26.3.1", "known_error": "In our tests on 28 metals, its plasma frequencies missed the measured ones by 13% in the median and were mostly too high, most of all in the magnets Fe and FeSn, at 1.7 and 2.6 times the measured."}, "notes": ["BoltzTraP2 interpolated the bands from 9335 irreducible k-points. The sums over the Fermi surface are at 300 K, without spin–orbit coupling, averaged over magnetic domains. The plasma frequency is Drude's, unscreened. All electrons are taken to have one mean free path λ, which isn't calculated. Correlations that make electrons heavier are left out.", "These figures depend on the U, and this method can leave a real Mott insulator metallic.", "These are the figures of the magnetic order that is given, and can change much with that order.", "The remaining notes are on the crystal's structure and ground state.", "r²SCAN puts Eu's filled 4f levels too high, which narrows the gap of a compound of divalent Eu or closes it, and its volume can be 5% too small. It also binds trivalent Eu too weakly, by about 0.6 eV for each Eu atom beyond its usual error, in our test against measurement.", "r²SCAN+U can choose the wrong magnetic order, or give one to a crystal that really has none."], "caution": "The crystal's structure or ground state is in some doubt; see the notes after the results.", "values": {"plasma_frequency_eV": 2.19, "rms_fermi_velocity_1e5_m_per_s": 1.86, "resistivity_times_mean_free_path_1e-16_ohm_m2": 32.0, "spin_polarisation_of_current_percent": 100}, "structure": {"cell": {"a": 7.443}, "sites": [["Eu", "2a", 0, 0, 0], ["Mn", "6b", 0, 0.5, 0.5], ["Mn", "8c", 0.25, 0.25, 0.25], ["O", "24g", 0, 0.1767, 0.3087]], "relaxed_in": "r²SCAN+U (U = 1.7 eV on Mn)", "starting_structure": "a calculated one from the Open Quantum Materials Database"}, "ground_state": {"method": "r²SCAN+U", "program": "dft", "energy_above_hull_meV_per_atom": 6, "magnetic_order": "ferromagnetic", "kind_of_order_is_decided_in_this_method": false}, "notes_on_the_results": {"notes": ["The mean plasma frequency is 2.19 eV for the majority spin and 0.00 eV for the minority spin, which add in squares. In these sums the two spins have 0.55 and 0.00 states per eV and atom. With one relaxation time, the current's spin polarisation is 100%, in favour of the majority spin.", "The remaining notes are on the crystal's structure and ground state.", "Its Eu has a moment of about 6 μB, which marks it as trivalent, or nearly so. The real trivalent ion has no moment in its ground state, since its orbital moment, which is left out here, cancels its spin. r²SCAN+U also puts its one empty majority-spin 4f level at or just above the Fermi level, which closes any real gap or makes it far too narrow.", "The magnetic order is undecided, since the states that were compared may fill their orbitals differently.", "The crystal comes out as a metal with its U, which suits insulators: a U favours moments, and an order of charges or orbitals that would open a gap can be missed."]}, "run_times": {"this_property": ["r²SCAN+U single point with band energies, 45 runs (20 atoms, 8×8×8 k-mesh, spin-polarised): from 39 s (bands at 64 k-points) to 88 s (bands at 320 k-points) on 16 vCPUs (AMD EPYC), summing to 47 min.", "BoltzTraP2, band interpolation and Boltzmann transport, 4 runs (20 atoms): from 3 s (9 bands, 64 irreducible k-points) to 9 s (11 bands, 1,166 irreducible k-points) on 4 vCPUs (Intel Xeon), summing to 19 s.", "BoltzTraP2, band interpolation and Boltzmann transport, 2 runs (20 atoms, 11 bands): 48 s (3,187 irreducible k-points) and 6.6 min (9,335 irreducible k-points) on 32 vCPUs (AMD EPYC).", "Together these used 16 vCPU-hours."]}}